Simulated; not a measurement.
{"step": "CH3CO* → CH3C* + O*", "face": "Cu(111)", "about": "Part of a network of reactions for the thermal atomic layer deposition of Cu on itself. The slab was cut from the crystal at rev-vdW-DF2's lattice (a = 3.608 Å), and is 6.2 Å thick, with its lowest 50% of atoms held. In rev-vdW-DF2's tests of this slab with Cl, CO and an adatom, a finer k-mesh than the energies' moved an energy of adsorption by up to 0.02 eV (1.4%), a wider cell (where the site was the same) by 0.03 eV (2.2%), and more held layers by 0.04 eV (3.0%), where the percentages are of those energies' mean size.", "method": "Plane-wave PAW DFT in our DFT code. rev-vdW-DF2 made the structures and vibrations, from starts that learned potentials proposed, and r²SCAN+rVV10, optB88-vdW and RPBE are single points on those structures. optB88-vdW is close kin to rev-vdW-DF2, so their agreement shows little, and RPBE has no dispersion, so it binds large fragments too weakly. A star marks what is adsorbed. Each fragment is alone in its cell on a clean face, where a film that grows is crowded and rough. Energies are electronic, with no zero-point energy unless they say so. The slab is Cu64, with its lowest 32 atoms held, in a cell of 0.90 nm² by 22.5 Å, with a dipole correction. Its k-mesh is 2×2 shifted for structures and 4×4 shifted for energies, which are extrapolated from a Gaussian smearing of 0.2 eV. Each energy had a search for lower electronic states. rev-vdW-DF2's also tested for a magnet, and the other methods have spin only where it found one. Wavenumbers are with the slab held still, so by the reduced mass the stretch of a bond to one of its atoms is too low, by up to about half where that atom is much the lighter. Reactants and products are each at their lowest found, and apart, from runs that aren't among those timed here. Atoms count as bonded within 1.22 times the sum of their covalent radii plus 0.1 Å, and hollows of different stacking aren't told apart.", "search": "The learned potential PET-MAD began 18 scans and 40 guesses with the bonds half made, and refined the lowest, which it also tried at 24 other places. Another learned potential climbed from 32 copies of the lowest tops. DFT tried 1 of the lowest paths, and a lower one may exist. Moves between sites and conformers are taken to be faster than the step. One calculator jumped between all these structures, which is the likely cause of any warning on its trajectory's energy.", "known_errors": ["Against 15 barriers of small molecules on Ru, Rh, Ir and NiAl, derived from measurements (three are those of functionals that match molecular beams, one of them RPBE), the mean absolute error was 0.41 eV (46% of the mean size) in rev-vdW-DF2, 0.50 (55%) in r²SCAN+rVV10, 0.35 (39%) in optB88-vdW and 0.16 (18%) in RPBE. On average rev-vdW-DF2 put the 7 from the gas 0.56 eV (77%) too low, the 5 splittings on the surface 0.29 eV (31%) too low and the 3 recombinations 0.28 eV (22%) too high. In rev-vdW-DF2, 29 differences between them of over 0.2 eV (0.87 on average) were 58% off, and 86% had the right sign. So rev-vdW-DF2 missed our pass mark (0.2 eV and 25%, with differences under 50% off and 85% right in sign). RPBE met it. Trends between faces are barely tested. No measured case had a halogen, a precursor or a large ligand, or was on Mo or a silicide.", "A random 162 steps were searched again on PET-MAD alone, about three times as hard and from another seed. In rev-vdW-DF2 its top was over 0.1 eV lower (about 14% of a typical barrier) in 24, and that much higher in 11. Only 10 of the lower ones were converged saddles that lead to the products, and those were at most 0.5 eV lower.", "As a test of the program alone, VASP made r²SCAN+rVV10 single points on the same structures for 1099 steps of smaller fragments without spin. Its barriers differed from our DFT code's by a mean 0.004 eV (0.6% of their mean size), and by at most 0.03."], "outcome": "The top is a saddle that was converged on DFT's forces, with a negative curvature along its mode. DFT relaxations from its two sides gave the structures before and after it. Those could stop at 0.05 eV/Å, so either may be a shelf and no true minimum.", "top_above_the_reactants_eV": {"rev-vdW-DF2": 1.68, "r²SCAN+rVV10": 1.58, "optB88-vdW": 1.71, "RPBE": 1.95, "range": "0.37 eV, 21% of their mean size (0.13 eV without RPBE)"}, "reaction_energy_eV": {"rev-vdW-DF2": 0.9, "r²SCAN+rVV10": 0.71, "optB88-vdW": 0.93, "RPBE": 1.09, "range": "0.38 eV, 42% of their mean size (0.22 eV without RPBE)", "signs": "agree"}, "rates": {"about": "By transition-state theory, at kT/h over the highest in free energy of the top and the two sides, with no tunnelling, diffusion or count of equivalent paths. Where two fragments meet, a constant is per site, and is to be multiplied by both coverages. The adsorbate's atoms vibrate harmonically on a rigid slab, with imaginary modes and those under 50 cm⁻¹ raised to that, which understates the entropy of what is loosely bound.", "°C": [200, 300, 400], "forward": {"rev-vdW-DF2_zero_point_change_to_the_top_eV": -0.06, "rev-vdW-DF2_prefactor_over_the_top_at_300_°C_per_s": "6.0e+11", "log10_rate_constant_per_s": {"rev-vdW-DF2": [-5.5, -2.5, -0.4], "r²SCAN+rVV10": [-4.4, -1.6, 0.4], "optB88-vdW": [-5.8, -2.7, -0.6], "RPBE": [-8.4, -4.8, -2.3], "range": [4.0, 3.2, 2.7], "range_without_RPBE": [1.4, 1.1, 1.0]}}, "backward": {"rev-vdW-DF2_zero_point_change_to_the_top_eV": -0.02, "rev-vdW-DF2_prefactor_over_the_top_at_300_°C_per_s": "3.0e+12", "log10_rate_constant_per_s": {"rev-vdW-DF2": [4.3, 5.7, 6.8], "r²SCAN+rVV10": [3.4, 5.0, 6.2], "optB88-vdW": [4.3, 5.7, 6.8], "RPBE": [3.5, 5.1, 6.2], "range": [0.9, 0.7, 0.6], "range_without_RPBE": [0.9, 0.7, 0.6]}}}, "in_rev-vdW-DF2": {"apart": {"CH3CO*": "C to 1 Cu; O to 1 Cu", "CH3C*": "C to 3 Cu", "O*": "O to 3 Cu"}, "along_the_path": {"before": {"eV_against_the_top_on_the_structures_mesh": -1.7, "parting_C5–O6_Å": 1.25, "bonded": "C to 1 Cu; O to 1 Cu"}, "top": {"eV_against_the_top_on_the_structures_mesh": 0.0, "parting_C5–O6_Å": 2.0, "bonded": "C to 3 Cu; O to 3 Cu"}, "after": {"eV_against_the_top_on_the_structures_mesh": -0.46, "parting_C5–O6_Å": 2.91, "bonded": "C to 3 Cu; O to 3 Cu"}}, "at_the_top": {"bonds_to_the_slab_Å": {"C5–Cu(s)": [1.91, 1.94, 2.17], "O6–Cu(s)": [1.93, 1.95, 2.03]}, "own_bonds_Å": {"C1–H2": 1.1, "C1–H3": 1.1, "C1–H4": 1.1, "C1–C5": 1.48}, "bader_charge_e": -1.05, "bader_charges_e": {"C1": 0.05, "H2": 0.03, "H3": 0.04, "H4": 0.04, "C5": -0.33, "O6": -0.89}, "work_function_eV": {"clean": 5.02, "with_it": 4.7}, "d_band_centre_of_the_bonded_atoms_when_clean_eV": -2.44, "largest_move_of_a_slab_atom_Å": 0.24, "wavenumbers_cm-1": "377i 120 151 186 259 348 361 402 455 920 957 1097 1326 1374 1396 2908 2969 2985", "structure_Å": "C1 0.00 0.00 2.79; H2 -1.07 0.02 3.05; H3 0.47 0.93 3.15; H4 0.46 -0.85 3.31; C5 0.12 -0.15 1.32; O6 2.11 -0.05 1.24; Cu(s) 1.00 0.98 0.02; Cu(s) -0.26 -1.55 0.08; Cu(s) -1.46 0.73 0.11; Cu(s) 2.30 -1.57 0.07; Cu(s) 3.59 0.76 0.11"}}, "run_times": ["a search for a fragment's poses with the learned potential PET-MAD (70 atoms): 539 s on 16 vCPUs (AMD EPYC).", "a search for a step's saddles with the learned potential PET-MAD (70 atoms): 301 s on 16 vCPUs (AMD EPYC).", "rev-vdW-DF2 search for a saddle and its ends in our DFT code, with the learned potential PET-MAD choosing the steps (70 atoms): 5,799 s on 16 vCPUs (Intel Xeon).", "rev-vdW-DF2 relaxation of a slab in our DFT code (64 atoms): 33 s on 16 vCPUs (AMD EPYC).", "rev-vdW-DF2 single point on a slab in our DFT code, with a search for lower electronic states, 3 runs (64 to 70 atoms): 61 to 606 s each on 16 vCPUs (AMD EPYC, Intel Xeon).", "r²SCAN+rVV10 single point on a slab in our DFT code, with a search for lower electronic states, 2 runs (64 to 70 atoms): 156 to 173 s each on 16 vCPUs (AMD EPYC).", "optB88-vdW single point on a slab in our DFT code, with a search for lower electronic states, 2 runs (64 to 70 atoms): 51 to 195 s each on 16 vCPUs (AMD EPYC, Intel Xeon).", "RPBE single point on a slab in our DFT code, with a search for lower electronic states, 2 runs (64 to 70 atoms): 42 to 66 s each on 16 vCPUs (AMD EPYC).", "searches for saddles and their ends with a learned potential, and not DFT (70 atoms): 23 s on one shared H100.", "rev-vdW-DF2 force constants of an adsorbate by finite differences in our DFT code (70 atoms): 1,534 s on 16 vCPUs (Intel Xeon)."]}